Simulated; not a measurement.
{"formula": "ZnBeSe2", "space_group": "Pmc2_1", "property": "surface energy and band edges", "of": {"face": "(0 1 0)", "termination": "ZnSe, with Be at 1.08 Å beneath it as cut"}, "method": {"name": "r²SCAN on a slab, with HSE06 for the band edges that are marked so", "program": "dft", "known_error": "In our tests on ten faces, ionisation energies were on average 0.4 eV off in HSE06 and 0.8 in r²SCAN, and up to 1.1 and 1.7 too low (MgO), and seven faces' affinities 0.3 and 0.4 eV off on average, and up to 0.9 and 1.2; the surface energy is untested."}, "notes": ["The cut breaks 8.4 Zn–Se (2.45 Å) bonds per nm², for the two new faces together.", "The slab is bare and stoichiometric. A learned potential (PET-OMat) chose its cut and starting positions, from which r²SCAN relaxed it, with its middle held. A reconstruction may have been missed.", "The remaining notes are on the crystal's structure and ground state.", "The gap in r²SCAN is typically 20 to 30% too narrow, by our tests."], "structure": {"cell": {"a": 3.802, "b": 6.64, "c": 6.288}, "sites": [["Zn", "2a", 0, 0.171, 0], ["Be", "2b", 0.5, 0.3395, 0.4964], ["Se", "2a", 0, 0.1822, 0.3883], ["Se", "2b", 0.5, 0.3525, 0.8543]], "relaxed_in": "r²SCAN", "starting_structure": "a calculated one from the Alexandria database", "slab": {"atoms": 24, "thickness_A": 19.9, "surface_cell": {"a": 3.8, "b": 6.29, "gamma": 90.0}}}, "values": {"surface_energy_J_per_m2": 0.47, "ionisation_energy_eV": 5.84, "electron_affinity_eV": 2.86, "ionisation_energy_hse06_eV": 6.14, "electron_affinity_hse06_eV": 2.67, "gap_at_face_eV": 2.98, "tensile_surface_stress_averaged_over_directions_N_per_m": 0.2, "outer_atoms_move_out_from_slab_middle_A": {"Se": 0.17, "Zn": -0.52}}, "ground_state": {"method": "r²SCAN", "program": "dft", "energy_above_hull_meV_per_atom": 23, "magnetic_order": "none"}, "notes_on_the_results": {"notes": ["Another cut of this face gives 0.42 J/m²."]}, "run_times": {"this_property": ["The learned potential PET-OMat, first guess at the structure, which DFT may not use (8 atoms): 8 s on 4 vCPUs (AMD EPYC).", "The learned potential PET-OMat, screening and relaxations of candidate slabs, 3 runs (at most 128 atoms): from 19 s (1 face) to 3.9 min (13 faces) on 16 vCPUs, summing to 4.7 min.", "r²SCAN single point, 3 runs (cell with vacuum): from 14 s to 40 s (both of those: 40 atoms, 16 k-points) on 16 vCPUs, summing to 90 s.", "r²SCAN single point, 13 runs: from 11 s (8 atoms, 112 k-points) to 68 s (24 atoms, 16 k-points, cell with vacuum) on 4 vCPUs (Intel Xeon), summing to 7.5 min.", "r²SCAN relaxation in a fixed cell, 6 runs (cell with vacuum): from 15 s (24 atoms, 15 k-points, 4 steps) to 31 s (48 atoms, 9 k-points, 6 steps) on 16 vCPUs (Intel Xeon), summing to 2.5 min.", "r²SCAN relaxation in a fixed cell, 2 runs (16 atoms, 15 k-points, cell with vacuum, 4 steps): 28 to 36 s each on 4 vCPUs (Intel Xeon).", "r²SCAN single point with band energies, 4 runs (cell with vacuum): from 29 s (24 atoms, 24 k-points, bands at 26 k-points) to 89 s (48 atoms, 12 k-points, bands at 16 k-points) on 16 vCPUs (Intel Xeon), summing to 4.0 min.", "r²SCAN single point with band energies (8 atoms, 54 k-points, bands at 1 k-point): 8 s on 4 vCPUs (Intel Xeon).", "HSE06 single point with band energies (8 atoms, 54 k-points, bands at 3 k-points): 13 s on 16 vCPUs (Intel Xeon).", "HSE06 single point, 4 runs (cell with vacuum): from 10 s (24 atoms, 4 k-points) to 59 s (32 atoms, 4 k-points) on 16 vCPUs, summing to 2.6 min.", "Together these used 4.7 vCPU-hours.", "These runs were for 4 cuts of its faces together."]}}